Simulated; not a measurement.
{"material": "amorphous Be₀.₇Zr₀.₃O₁.₃ on GaN", "family": "amorphous insulators on GaN and silicon carbide", "design": {"channel": "GaN", "host": "Be", "guest": "Zr", "share": 0.3, "nitrogen": 0}, "what": "one periodic stack of amorphous Be₀.₇Zr₀.₃O₁.₃ and GaN(0001), with two interfaces", "formula": "Be40Ga120Zr17H18N120O83", "method": "Quenched from the melt with the learned potential PET-MAD, and partly relaxed in r²SCAN with the channel's inner planes held. The barriers use this stack's line-up, HSE06 edges for the channel, and dielectric-dependent PBE0 edges for the vibrating glass. The channel is two mirrored halves, whose backs are capped with hydrogen and face each other across a gap.", "check_against_measurements": {"summary": "Barriers for holes were compared with 18 photoemission values from three groups, mostly of simple oxides on GaN. A change of insulator within one group's values was 0.63 eV off, against 1.03 eV for predicting no change, but among the metal oxides alone it was hardly better than predicting no change. Barriers for electrons failed the same check (1.6 eV off, no better than no change), and oxynitrides, the interface's own dipole and the other properties are unchecked.", "properties": {"barrier for holes": {"bar": "missed, with an error in a change of 0.63 eV, where 0.5 was allowed and predicting no change gives 1.03", "least_change_taken_as_resolved": "0.65 eV"}}, "failed": {"barrier for electrons": "an error in a change of 1.63 eV, against a bar of 0.50 and 1.60 for predicting no change"}}, "known_limit": "Against 12 measured cases on GaN and SiC, ten of this method's conduction edges were within about 0.8 eV, as often high as low. MgO's was about 3 eV too low, and that of an oxide of Al and Ti 1.5 eV too high. So a change in the barrier for electrons between insulators was no better than predicting none.", "caveats": ["By our own rule, a cell is partly crystallised if its cations' strongest Bragg peak is over half a perfect crystal's. Glassy ones have 0.15 to 0.4 of it, and some lie between.", "The hybrid's gaps of these glasses can miss those of real films by about 2 eV either way. Silica's is 9.9 eV against a measured 8.9 (Afanas'ev and Stesmans, 2000), and MgO's barriers on GaN are 2.3 eV for holes and 0.1 for electrons, against a measured 1.2 and 2.8 (Supardan and colleagues, 2019)."], "quench_ps": 14.1, "partly_crystallised": false, "strongest_bragg_peak_of_the_cations": 0.121, "barriers_ev": {"electrons": 1.441, "holes": 1.956}, "r2scan_gap_at_one_k_point_ev": 2.271, "largest_force_left_ev_angstrom": 0.045, "structure_from_learned_potential": {"lattice_angstrom": [[9.567, 5.524, 0.0], [-9.567, 5.524, 0.0], [0.0, 0.0, 44.622]], "sites_fractional": [["Ga", 0.9909, 0.4964, 0.6258], ["Ga", 0.1632, 0.8374, 0.6295], ["Ga", 0.9849, 0.9862, 0.6324], ["Ga", 0.1555, 0.3342, 0.6298], ["Ga", 0.3254, 0.6655, 0.6299], ["Ga", 0.3287, 0.1646, 0.6326], ["Ga", 0.4947, 0.4999, 0.629], ["Ga", 0.6518, 0.8271, 0.6289], ["Ga", 0.5012, 0.0027, 0.6288], ["Ga", 0.661, 0.3364, 0.6288], ["Ga", 0.8296, 0.6639, 0.6272], ["Ga", 0.8269, 0.1634, 0.6274], ["N", 0.1605, 0.6676, 0.6152], ["N", 0.3338, 0.0033, 0.6153], ["N", 0.1567, 0.1619, 0.6188], ["N", 0.3273, 0.4992, 0.6155], ["N", 0.4889, 0.8316, 0.6136], ["N", 0.4902, 0.3307, 0.6153], ["N", 0.6613, 0.6651, 0.6144], ["N", 0.8238, 0.9928, 0.6155], ["N", 0.663, 0.1704, 0.6144], ["N", 0.8251, 0.4977, 0.6121], ["N", 0.9961, 0.8317, 0.6138], ["N", 0.9919, 0.3291, 0.6126], ["Ga", 0.1665, 0.6677, 0.571], ["Ga", 0.3339, 0.001, 0.5714], ["Ga", 0.1653, 0.1655, 0.5726], ["Ga", 0.3326, 0.5001, 0.5712], ["Ga", 0.4985, 0.8331, 0.5705], ["Ga", 0.4984, 0.3325, 0.5713], ["Ga", 0.6661, 0.6665, 0.5708], ["Ga", 0.8326, 0.9984, 0.5713], ["Ga", 0.6661, 0.1674, 0.5707], ["Ga", 0.832, 0.4996, 0.5697], ["Ga", 0.9998, 0.8334, 0.5707], ["Ga", 0.9992, 0.3326, 0.5698], ["N", 0.0, 0.5, 0.5562], ["N", 0.1667, 0.8333, 0.5562], ["N", 0.0, 0.0, 0.5562], ["N", 0.1667, 0.3333, 0.5562], ["N", 0.3333, 0.6667, 0.5562], ["N", 0.3333, 0.1667, 0.5562], ["N", 0.5, 0.5, 0.5562], ["N", 0.6667, 0.8333, 0.5562], ["N", 0.5, 0.0, 0.5562], ["N", 0.6667, 0.3333, 0.5562], ["N", 0.8333, 0.6667, 0.5562], ["N", 0.8333, 0.1667, 0.5562], ["Ga", 0.0, 0.5, 0.5124], ["Ga", 0.1667, 0.8333, 0.5124], ["Ga", 0.0, 0.0, 0.5124], ["Ga", 0.1667, 0.3333, 0.5124], ["Ga", 0.3333, 0.6667, 0.5124], ["Ga", 0.3333, 0.1667, 0.5124], ["Ga", 0.5, 0.5, 0.5124], ["Ga", 0.6667, 0.8333, 0.5124], ["Ga", 0.5, 0.0, 0.5124], ["Ga", 0.6667, 0.3333, 0.5124], ["Ga", 0.8333, 0.6667, 0.5124], ["Ga", 0.8333, 0.1667, 0.5124], ["N", 0.1667, 0.6667, 0.498], ["N", 0.3333, 1.0, 0.498], ["N", 0.1667, 0.1667, 0.498], ["N", 0.3333, 0.5, 0.498], ["N", 0.5, 0.8333, 0.498], ["N", 0.5, 0.3333, 0.498], ["N", 0.6667, 0.6667, 0.498], ["N", 0.8333, 1.0, 0.498], ["N", 0.6667, 0.1667, 0.498], ["N", 0.8333, 0.5, 0.498], ["N", 0.0, 0.8333, 0.498], ["N", 1.0, 0.3333, 0.498], ["Ga", 0.1667, 0.6667, 0.4542], ["Ga", 0.3333, 1.0, 0.4542], ["Ga", 0.1667, 0.1667, 0.4542], ["Ga", 0.3333, 0.5, 0.4542], ["Ga", 0.5, 0.8333, 0.4542], ["Ga", 0.5, 0.3333, 0.4542], ["Ga", 0.6667, 0.6667, 0.4542], ["Ga", 0.8333, 1.0, 0.4542], ["Ga", 0.6667, 0.1667, 0.4542], ["Ga", 0.8333, 0.5, 0.4542], ["Ga", 0.0, 0.8333, 0.4542], ["Ga", 1.0, 0.3333, 0.4542], ["N", 0.0, 0.5, 0.4398], ["N", 0.1667, 0.8333, 0.4398], ["N", 0.0, 0.0, 0.4398], ["N", 0.1667, 0.3333, 0.4398], ["N", 0.3333, 0.6667, 0.4398], ["N", 0.3333, 0.1667, 0.4398], ["N", 0.5, 0.5, 0.4398], ["N", 0.6667, 0.8333, 0.4398], ["N", 0.5, 0.0, 0.4398], ["N", 0.6667, 0.3333, 0.4398], ["N", 0.8333, 0.6667, 0.4398], ["N", 0.8333, 0.1667, 0.4398], ["Ga", 0.0, 0.5, 0.396], ["Ga", 0.1667, 0.8333, 0.396], ["Ga", 0.0, 0.0, 0.396], ["Ga", 0.1667, 0.3333, 0.396], ["Ga", 0.3333, 0.6667, 0.396], ["Ga", 0.3333, 0.1667, 0.396], ["Ga", 0.5, 0.5, 0.396], ["Ga", 0.6667, 0.8333, 0.396], ["Ga", 0.5, 0.0, 0.396], ["Ga", 0.6667, 0.3333, 0.396], ["Ga", 0.8333, 0.6667, 0.396], ["Ga", 0.8333, 0.1667, 0.396], ["N", 0.1667, 0.6667, 0.3816], ["N", 0.3333, 1.0, 0.3816], ["N", 0.1667, 0.1667, 0.3816], ["N", 0.3333, 0.5, 0.3816], ["N", 0.5, 0.8333, 0.3816], ["N", 0.5, 0.3333, 0.3816], ["N", 0.6667, 0.6667, 0.3816], ["N", 0.8333, 1.0, 0.3816], ["N", 0.6667, 0.1667, 0.3816], ["N", 0.8333, 0.5, 0.3816], ["N", 0.0, 0.8333, 0.3816], ["N", 1.0, 0.3333, 0.3816], ["H", 0.3333, 1.0, 0.3588], ["H", 0.1667, 0.1667, 0.3588], ["H", 0.3333, 0.5, 0.3588], ["H", 0.5, 0.8333, 0.3588], ["H", 0.6667, 0.6667, 0.3588], ["H", 0.6667, 0.1667, 0.3588], ["H", 0.8333, 0.5, 0.3588], ["H", 0.0, 0.8333, 0.3588], ["H", 1.0, 0.3333, 0.3588], ["Ga", 0.9969, 0.4958, 0.0023], ["Ga", 0.173, 0.838, 0.0005], ["Ga", 0.9986, 0.0005, 0.9968], ["Ga", 0.1721, 0.3432, 0.9999], ["Ga", 0.34, 0.6676, 0.0013], ["Ga", 0.337, 0.1687, 0.0029], ["Ga", 0.4967, 0.4975, 0.0016], ["Ga", 0.6695, 0.8352, 0.9983], ["Ga", 0.5077, 0.005, 0.0006], ["Ga", 0.665, 0.3384, 0.9995], ["Ga", 0.8389, 0.6646, 0.0002], ["Ga", 0.8402, 0.1692, 0.9968], ["N", 0.1685, 0.6671, 0.0129], ["N", 0.3386, 0.0001, 0.0159], ["N", 0.1652, 0.1682, 0.012], ["N", 0.335, 0.5024, 0.0171], ["N", 0.5063, 0.8384, 0.0145], ["N", 0.5024, 0.3352, 0.0166], ["N", 0.6702, 0.668, 0.0122], ["N", 0.835, 0.0007, 0.013], ["N", 0.6746, 0.1736, 0.0123], ["N", 0.8328, 0.4991, 0.0158], ["N", 0.0037, 0.8378, 0.0134], ["N", 0.0005, 0.3301, 0.015], ["Ga", 0.1673, 0.6669, 0.0578], ["Ga", 0.3343, 0.9997, 0.0588], ["Ga", 0.1656, 0.1668, 0.0572], ["Ga", 0.3333, 0.4997, 0.0593], ["Ga", 0.5013, 0.8342, 0.0581], ["Ga", 0.501, 0.334, 0.0591], ["Ga", 0.6671, 0.6671, 0.0574], ["Ga", 0.8338, 0.0004, 0.0572], ["Ga", 0.6688, 0.1684, 0.0572], ["Ga", 0.8326, 0.4995, 0.0587], ["Ga", 0.0006, 0.8346, 0.0576], ["Ga", 0.9996, 0.3317, 0.0582], ["N", 0.0, 0.5, 0.0725], ["N", 0.1667, 0.8333, 0.0725], ["N", 0.0, 0.0, 0.0725], ["N", 0.1667, 0.3333, 0.0725], ["N", 0.3333, 0.6667, 0.0725], ["N", 0.3333, 0.1667, 0.0725], ["N", 0.5, 0.5, 0.0725], ["N", 0.6667, 0.8333, 0.0725], ["N", 0.5, 0.0, 0.0725], ["N", 0.6667, 0.3333, 0.0725], ["N", 0.8333, 0.6667, 0.0725], ["N", 0.8333, 0.1667, 0.0725], ["Ga", 0.0, 0.5, 0.1164], ["Ga", 0.1667, 0.8333, 0.1164], ["Ga", 0.0, 0.0, 0.1164], ["Ga", 0.1667, 0.3333, 0.1164], ["Ga", 0.3333, 0.6667, 0.1164], ["Ga", 0.3333, 0.1667, 0.1164], ["Ga", 0.5, 0.5, 0.1164], ["Ga", 0.6667, 0.8333, 0.1164], ["Ga", 0.5, 0.0, 0.1164], ["Ga", 0.6667, 0.3333, 0.1164], ["Ga", 0.8333, 0.6667, 0.1164], ["Ga", 0.8333, 0.1667, 0.1164], ["N", 0.1667, 0.6667, 0.1308], ["N", 0.3333, 1.0, 0.1308], ["N", 0.1667, 0.1667, 0.1308], ["N", 0.3333, 0.5, 0.1308], ["N", 0.5, 0.8333, 0.1308], ["N", 0.5, 0.3333, 0.1308], ["N", 0.6667, 0.6667, 0.1308], ["N", 0.8333, 1.0, 0.1308], ["N", 0.6667, 0.1667, 0.1308], ["N", 0.8333, 0.5, 0.1308], ["N", 0.0, 0.8333, 0.1308], ["N", 1.0, 0.3333, 0.1308], ["Ga", 0.1667, 0.6667, 0.1746], ["Ga", 0.3333, 1.0, 0.1746], ["Ga", 0.1667, 0.1667, 0.1746], ["Ga", 0.3333, 0.5, 0.1746], ["Ga", 0.5, 0.8333, 0.1746], ["Ga", 0.5, 0.3333, 0.1746], ["Ga", 0.6667, 0.6667, 0.1746], ["Ga", 0.8333, 1.0, 0.1746], ["Ga", 0.6667, 0.1667, 0.1746], ["Ga", 0.8333, 0.5, 0.1746], ["Ga", 0.0, 0.8333, 0.1746], ["Ga", 1.0, 0.3333, 0.1746], ["N", 0.0, 0.5, 0.189], ["N", 0.1667, 0.8333, 0.189], ["N", 0.0, 0.0, 0.189], ["N", 0.1667, 0.3333, 0.189], ["N", 0.3333, 0.6667, 0.189], ["N", 0.3333, 0.1667, 0.189], ["N", 0.5, 0.5, 0.189], ["N", 0.6667, 0.8333, 0.189], ["N", 0.5, 0.0, 0.189], ["N", 0.6667, 0.3333, 0.189], ["N", 0.8333, 0.6667, 0.189], ["N", 0.8333, 0.1667, 0.189], ["Ga", 0.0, 0.5, 0.2328], ["Ga", 0.1667, 0.8333, 0.2328], ["Ga", 0.0, 0.0, 0.2328], ["Ga", 0.1667, 0.3333, 0.2328], ["Ga", 0.3333, 0.6667, 0.2328], ["Ga", 0.3333, 0.1667, 0.2328], ["Ga", 0.5, 0.5, 0.2328], ["Ga", 0.6667, 0.8333, 0.2328], ["Ga", 0.5, 0.0, 0.2328], ["Ga", 0.6667, 0.3333, 0.2328], ["Ga", 0.8333, 0.6667, 0.2328], ["Ga", 0.8333, 0.1667, 0.2328], ["N", 0.1667, 0.6667, 0.2472], ["N", 0.3333, 1.0, 0.2472], ["N", 0.1667, 0.1667, 0.2472], ["N", 0.3333, 0.5, 0.2472], ["N", 0.5, 0.8333, 0.2472], ["N", 0.5, 0.3333, 0.2472], ["N", 0.6667, 0.6667, 0.2472], ["N", 0.8333, 1.0, 0.2472], ["N", 0.6667, 0.1667, 0.2472], ["N", 0.8333, 0.5, 0.2472], ["N", 0.0, 0.8333, 0.2472], ["N", 1.0, 0.3333, 0.2472], ["H", 0.3333, 1.0, 0.27], ["H", 0.1667, 0.1667, 0.27], ["H", 0.3333, 0.5, 0.27], ["H", 0.5, 0.8333, 0.27], ["H", 0.6667, 0.6667, 0.27], ["H", 0.6667, 0.1667, 0.27], ["H", 0.8333, 0.5, 0.27], ["H", 0.0, 0.8333, 0.27], ["H", 1.0, 0.3333, 0.27], ["O", 0.2977, 0.6589, 0.6723], ["Be", 0.2169, 0.7561, 0.8453], ["Be", 0.9607, 0.1142, 0.9308], ["Be", 0.0687, 0.9074, 0.6886], ["O", 0.4095, 0.2843, 0.8605], ["O", 0.4582, 0.8017, 0.839], ["O", 0.8299, 0.7725, 0.9146], ["O", 0.2822, 0.3097, 0.8084], ["Be", 0.9957, 0.4455, 0.7944], ["Be", 0.2065, 0.5115, 0.6862], ["O", 0.4619, 0.6189, 0.7163], ["O", 0.2259, 0.6834, 0.8748], ["O", 0.9946, 0.97, 0.7611], ["O", 0.9759, 0.7819, 0.7139], ["Zr", 0.5534, 0.2798, 0.8885], ["Be", 0.2953, 0.0071, 0.6896], ["O", 0.2015, 0.8914, 0.8504], ["O", 0.5443, 0.4803, 0.777], ["O", 0.9594, 0.4492, 0.9622], ["Zr", 0.8956, 0.8497, 0.808], ["O", 0.4497, 0.7158, 0.7867], ["O", 0.3332, 0.0737, 0.8043], ["Zr", 0.8343, 0.0187, 0.7413], ["O", 0.7254, 0.8223, 0.7756], ["Zr", 0.2027, 0.1316, 0.776], ["O", 0.0926, 0.2307, 0.9112], ["Be", 0.0586, 0.3539, 0.8439], ["O", 0.4842, 0.5435, 0.8607], ["O", 0.1812, 0.407, 0.961], ["Be", 0.1041, 0.6017, 0.8975], ["O", 0.6544, 0.3285, 0.7578], ["O", 0.8264, 0.0059, 0.9104], ["Be", 0.8252, 0.5029, 0.6782], ["O", 0.0829, 0.3909, 0.8103], ["Be", 0.1559, 0.5784, 0.7432], ["O", 0.6835, 0.0534, 0.8758], ["Be", 0.3624, 0.0213, 0.9561], ["O", 0.4971, 0.8362, 0.9143], ["O", 0.4288, 0.3003, 0.9172], ["O", 0.7284, 0.2546, 0.9128], ["O", 0.8503, 0.1494, 0.9549], ["Zr", 0.7318, 0.6691, 0.874], ["O", 0.7909, 0.6228, 0.7534], ["O", 0.3816, 0.1659, 0.9636], ["Zr", 0.4562, 0.8272, 0.6969], ["O", 0.539, 0.002, 0.6698], ["Be", 0.0656, 0.8983, 0.7388], ["Be", 0.345, 0.5072, 0.9497], ["O", 0.3585, 0.9412, 0.7115], ["O", 0.8205, 0.1562, 0.6686], ["O", 0.4407, 0.4444, 0.963], ["Be", 0.5705, 0.4157, 0.6855], ["O", 0.1341, 0.4668, 0.7192], ["O", 0.78, 0.9353, 0.8325], ["O", 0.7044, 0.6023, 0.8261], ["O", 0.5029, 0.0117, 0.9579], ["Be", 0.2557, 0.1813, 0.7002], ["Zr", 0.6707, 0.0478, 0.9257], ["Be", 0.1392, 0.3097, 0.729], ["O", 0.2671, 0.3191, 0.7104], ["O", 0.7071, 0.4897, 0.8954], ["O", 0.6545, 0.9509, 0.7163], ["O", 0.5771, 0.7749, 0.6668], ["Be", 0.5086, 0.7738, 0.9444], ["Be", 0.5224, 0.3578, 0.7507], ["O", 0.8464, 0.394, 0.807], ["Zr", 0.296, 0.3464, 0.8923], ["Be", 0.7085, 0.2804, 0.8243], ["Be", 0.1002, 0.7168, 0.785], ["Be", 0.8025, 0.8805, 0.9327], ["Be", 0.8536, 0.7702, 0.6884], ["O", 0.1238, 0.3758, 0.6681], ["O", 0.4805, 0.947, 0.7708], ["O", 0.3906, 0.662, 0.9625], ["Be", 0.4124, 0.4535, 0.7065], ["O", 0.3637, 0.5304, 0.913], ["O", 0.6908, 0.2683, 0.8584], ["O", 0.8299, 0.6434, 0.6681], ["O", 0.5915, 0.3235, 0.8129], ["O", 0.3923, 0.2058, 0.7563], ["Be", 0.2897, 0.9762, 0.8798], ["O", 0.1768, 0.8896, 0.6689], ["O", 0.0554, 0.5617, 0.7691], ["O", 0.1589, 0.8522, 0.7594], ["O", 0.3467, 0.1645, 0.6748], ["O", 0.6668, 0.3744, 0.6697], ["O", 0.5405, 0.4318, 0.7197], ["Be", 0.0679, 0.8743, 0.8688], ["Be", 0.6816, 0.0884, 0.6902], ["Be", 0.2675, 0.8546, 0.7375], ["O", 0.4489, 0.0615, 0.8793], ["O", 0.9493, 0.9235, 0.6722], ["O", 0.9574, 0.7067, 0.8003], ["Be", 0.4051, 0.7896, 0.7642], ["O", 0.2958, 0.7259, 0.7393], ["O", 0.6494, 0.7912, 0.8779], ["Be", 0.4738, 0.3268, 0.9513], ["O", 0.1865, 0.3957, 0.8645], ["Zr", 0.4312, 0.694, 0.8796], ["O", 0.2063, 0.8885, 0.9593], ["O", 0.937, 0.2861, 0.8664], ["Be", 0.0692, 0.4259, 0.9449], ["O", 0.9691, 0.9766, 0.9535], ["O", 0.8915, 0.6565, 0.9608], ["O", 0.9224, 0.8089, 0.8558], ["O", 0.6534, 0.381, 0.9587], ["O", 0.1546, 0.9483, 0.8981], ["O", 0.6075, 0.0953, 0.8194], ["O", 0.169, 0.0296, 0.7142], ["Zr", 0.4767, 0.4215, 0.8245], ["Zr", 0.6323, 0.923, 0.8031], ["Be", 0.7457, 0.9521, 0.8698], ["O", 0.7201, 0.7317, 0.7081], ["Be", 0.5794, 0.0841, 0.8563], ["O", 0.2168, 0.7231, 0.8117], ["Be", 0.0541, 0.3336, 0.8913], ["O", 0.7762, 0.08, 0.7757], ["O", 0.9446, 0.4744, 0.6656], ["O", 0.058, 0.4561, 0.9115], ["Be", 0.7875, 0.2295, 0.8768], ["Zr", 0.8332, 0.4761, 0.9324], ["O", 0.0904, 0.0096, 0.8155], ["O", 0.7345, 0.219, 0.7134], ["Zr", 0.508, 0.1356, 0.7815], ["O", 0.1521, 0.2796, 0.7635], ["Be", 0.5809, 0.6648, 0.6873], ["Be", 0.7319, 0.3417, 0.728], ["Zr", 0.6188, 0.6486, 0.7472], ["Be", 0.8851, 0.6316, 0.727], ["Zr", 0.9336, 0.3276, 0.695], ["Be", 0.3575, 0.7255, 0.8126], ["O", 0.0042, 0.6542, 0.9094], ["O", 0.5039, 0.5014, 0.6716], ["O", 0.8499, 0.4848, 0.7148], ["O", 0.978, 0.1923, 0.7211], ["Be", 0.2118, 0.984, 0.8235], ["Zr", 0.7637, 0.5116, 0.7914], ["Be", 0.1755, 0.3465, 0.7944], ["Zr", 0.024, 0.8252, 0.933], ["O", 0.6672, 0.8487, 0.9554]]}, "structure_after_r2scan": {"lattice_angstrom": [[9.567, 5.524, 0.0], [-9.567, 5.524, 0.0], [0.0, 0.0, 44.622]], "sites_fractional": [["Ga", 0.993, 0.4962, 0.6256], ["Ga", 0.165, 0.8371, 0.6293], ["Ga", 0.9868, 0.9861, 0.6322], ["Ga", 0.1576, 0.334, 0.6294], ["Ga", 0.3272, 0.6653, 0.6296], ["Ga", 0.3308, 0.1642, 0.6321], ["Ga", 0.4968, 0.4998, 0.6289], ["Ga", 0.6539, 0.8266, 0.6287], ["Ga", 0.5034, 0.0023, 0.6286], ["Ga", 0.6631, 0.336, 0.6286], ["Ga", 0.8318, 0.6636, 0.6271], ["Ga", 0.829, 0.1632, 0.6272], ["N", 0.1623, 0.6673, 0.6151], ["N", 0.3358, 0.0029, 0.6152], ["N", 0.1586, 0.1617, 0.6187], ["N", 0.3295, 0.4992, 0.6154], ["N", 0.491, 0.8312, 0.6137], ["N", 0.4926, 0.3309, 0.6152], ["N", 0.6633, 0.6647, 0.6144], ["N", 0.8256, 0.9925, 0.6154], ["N", 0.665, 0.1702, 0.6143], ["N", 0.8272, 0.4975, 0.6121], ["N", 0.9978, 0.8316, 0.6138], ["N", 0.9937, 0.3291, 0.6125], ["Ga", 0.1667, 0.6677, 0.5709], ["Ga", 0.3342, 0.0009, 0.5713], ["Ga", 0.1654, 0.1654, 0.5725], ["Ga", 0.333, 0.5002, 0.5712], ["Ga", 0.4986, 0.8331, 0.5705], ["Ga", 0.4986, 0.3326, 0.5712], ["Ga", 0.6664, 0.6665, 0.5707], ["Ga", 0.8328, 0.9984, 0.5712], ["Ga", 0.6664, 0.1675, 0.5706], ["Ga", 0.8321, 0.4996, 0.5696], ["Ga", 1.0, 0.8334, 0.5707], ["Ga", 0.9993, 0.3326, 0.5698], ["N", 0.0, 0.5, 0.5562], ["N", 0.1667, 0.8333, 0.5562], ["N", 0.0, 0.0, 0.5562], ["N", 0.1667, 0.3333, 0.5562], ["N", 0.3333, 0.6667, 0.5562], ["N", 0.3333, 0.1667, 0.5562], ["N", 0.5, 0.5, 0.5562], ["N", 0.6667, 0.8333, 0.5562], ["N", 0.5, 0.0, 0.5562], ["N", 0.6667, 0.3333, 0.5562], ["N", 0.8333, 0.6667, 0.5562], ["N", 0.8333, 0.1667, 0.5562], ["Ga", 0.0, 0.5, 0.5124], ["Ga", 0.1667, 0.8333, 0.5124], ["Ga", 0.0, 0.0, 0.5124], ["Ga", 0.1667, 0.3333, 0.5124], ["Ga", 0.3333, 0.6667, 0.5124], ["Ga", 0.3333, 0.1667, 0.5124], ["Ga", 0.5, 0.5, 0.5124], ["Ga", 0.6667, 0.8333, 0.5124], ["Ga", 0.5, 0.0, 0.5124], ["Ga", 0.6667, 0.3333, 0.5124], ["Ga", 0.8333, 0.6667, 0.5124], ["Ga", 0.8333, 0.1667, 0.5124], ["N", 0.1667, 0.6667, 0.498], ["N", 0.3333, 1.0, 0.498], ["N", 0.1667, 0.1667, 0.498], ["N", 0.3333, 0.5, 0.498], ["N", 0.5, 0.8333, 0.498], ["N", 0.5, 0.3333, 0.498], ["N", 0.6667, 0.6667, 0.498], ["N", 0.8333, 1.0, 0.498], ["N", 0.6667, 0.1667, 0.498], ["N", 0.8333, 0.5, 0.498], ["N", 0.0, 0.8333, 0.498], ["N", 1.0, 0.3333, 0.498], ["Ga", 0.1667, 0.6667, 0.4542], ["Ga", 0.3333, 1.0, 0.4542], ["Ga", 0.1667, 0.1667, 0.4542], ["Ga", 0.3333, 0.5, 0.4542], ["Ga", 0.5, 0.8333, 0.4542], ["Ga", 0.5, 0.3333, 0.4542], ["Ga", 0.6667, 0.6667, 0.4542], ["Ga", 0.8333, 1.0, 0.4542], ["Ga", 0.6667, 0.1667, 0.4542], ["Ga", 0.8333, 0.5, 0.4542], ["Ga", 0.0, 0.8333, 0.4542], ["Ga", 1.0, 0.3333, 0.4542], ["N", 0.0, 0.5, 0.4398], ["N", 0.1667, 0.8333, 0.4398], ["N", 0.0, 0.0, 0.4398], ["N", 0.1667, 0.3333, 0.4398], ["N", 0.3333, 0.6667, 0.4398], ["N", 0.3333, 0.1667, 0.4398], ["N", 0.5, 0.5, 0.4398], ["N", 0.6667, 0.8333, 0.4398], ["N", 0.5, 0.0, 0.4398], ["N", 0.6667, 0.3333, 0.4398], ["N", 0.8333, 0.6667, 0.4398], ["N", 0.8333, 0.1667, 0.4398], ["Ga", 0.0, 0.5, 0.396], ["Ga", 0.1667, 0.8333, 0.396], ["Ga", 0.0, 0.0, 0.396], ["Ga", 0.1667, 0.3333, 0.396], ["Ga", 0.3333, 0.6667, 0.396], ["Ga", 0.3333, 0.1667, 0.396], ["Ga", 0.5, 0.5, 0.396], ["Ga", 0.6667, 0.8333, 0.396], ["Ga", 0.5, 0.0, 0.396], ["Ga", 0.6667, 0.3333, 0.396], ["Ga", 0.8333, 0.6667, 0.396], ["Ga", 0.8333, 0.1667, 0.396], ["N", 0.1667, 0.6667, 0.3816], ["N", 0.3333, 1.0, 0.3816], ["N", 0.1667, 0.1667, 0.3816], ["N", 0.3333, 0.5, 0.3816], ["N", 0.5, 0.8333, 0.3816], ["N", 0.5, 0.3333, 0.3816], ["N", 0.6667, 0.6667, 0.3816], ["N", 0.8333, 1.0, 0.3816], ["N", 0.6667, 0.1667, 0.3816], ["N", 0.8333, 0.5, 0.3816], ["N", 0.0, 0.8333, 0.3816], ["N", 1.0, 0.3333, 0.3816], ["H", 0.3333, 1.0, 0.3588], ["H", 0.1667, 0.1667, 0.3588], ["H", 0.3333, 0.5, 0.3588], ["H", 0.5, 0.8333, 0.3588], ["H", 0.6667, 0.6667, 0.3588], ["H", 0.6667, 0.1667, 0.3588], ["H", 0.8333, 0.5, 0.3588], ["H", 0.0, 0.8333, 0.3588], ["H", 1.0, 0.3333, 0.3588], ["Ga", 0.9993, 0.4963, 0.0019], ["Ga", 0.175, 0.8385, 0.0005], ["Ga", 0.0003, 0.0004, 0.9968], ["Ga", 0.1738, 0.3437, 0.9997], ["Ga", 0.3424, 0.6682, 0.001], ["Ga", 0.3387, 0.1691, 0.0026], ["Ga", 0.4987, 0.4978, 0.0013], ["Ga", 0.6719, 0.8357, 0.9983], ["Ga", 0.51, 0.0053, 0.0004], ["Ga", 0.6672, 0.3387, 0.9994], ["Ga", 0.8412, 0.6652, 1.0], ["Ga", 0.8425, 0.1696, 0.9968], ["N", 0.1708, 0.6675, 0.0128], ["N", 0.3409, 0.001, 0.0157], ["N", 0.1671, 0.1686, 0.0119], ["N", 0.3373, 0.503, 0.0169], ["N", 0.5084, 0.8387, 0.0143], ["N", 0.5041, 0.3354, 0.0165], ["N", 0.6723, 0.6681, 0.0122], ["N", 0.8371, 0.001, 0.0131], ["N", 0.6766, 0.1739, 0.0124], ["N", 0.8352, 0.4995, 0.0155], ["N", 0.0058, 0.838, 0.0134], ["N", 0.0026, 0.3311, 0.0149], ["Ga", 0.1674, 0.6668, 0.0577], ["Ga", 0.3347, 0.9999, 0.0588], ["Ga", 0.1657, 0.1668, 0.0572], ["Ga", 0.3334, 0.4999, 0.0592], ["Ga", 0.5015, 0.8344, 0.0581], ["Ga", 0.5011, 0.334, 0.059], ["Ga", 0.6674, 0.6671, 0.0573], ["Ga", 0.834, 0.0005, 0.0572], ["Ga", 0.6689, 0.1684, 0.0572], ["Ga", 0.8328, 0.4996, 0.0586], ["Ga", 0.0007, 0.8346, 0.0576], ["Ga", 0.9998, 0.3319, 0.0581], ["N", 0.0, 0.5, 0.0725], ["N", 0.1667, 0.8333, 0.0725], ["N", 0.0, 0.0, 0.0725], ["N", 0.1667, 0.3333, 0.0725], ["N", 0.3333, 0.6667, 0.0725], ["N", 0.3333, 0.1667, 0.0725], ["N", 0.5, 0.5, 0.0725], ["N", 0.6667, 0.8333, 0.0725], ["N", 0.5, 0.0, 0.0725], ["N", 0.6667, 0.3333, 0.0725], ["N", 0.8333, 0.6667, 0.0725], ["N", 0.8333, 0.1667, 0.0725], ["Ga", 0.0, 0.5, 0.1164], ["Ga", 0.1667, 0.8333, 0.1164], ["Ga", 0.0, 0.0, 0.1164], ["Ga", 0.1667, 0.3333, 0.1164], ["Ga", 0.3333, 0.6667, 0.1164], ["Ga", 0.3333, 0.1667, 0.1164], ["Ga", 0.5, 0.5, 0.1164], ["Ga", 0.6667, 0.8333, 0.1164], ["Ga", 0.5, 0.0, 0.1164], ["Ga", 0.6667, 0.3333, 0.1164], ["Ga", 0.8333, 0.6667, 0.1164], ["Ga", 0.8333, 0.1667, 0.1164], ["N", 0.1667, 0.6667, 0.1308], ["N", 0.3333, 1.0, 0.1308], ["N", 0.1667, 0.1667, 0.1308], ["N", 0.3333, 0.5, 0.1308], ["N", 0.5, 0.8333, 0.1308], ["N", 0.5, 0.3333, 0.1308], ["N", 0.6667, 0.6667, 0.1308], ["N", 0.8333, 1.0, 0.1308], ["N", 0.6667, 0.1667, 0.1308], ["N", 0.8333, 0.5, 0.1308], ["N", 0.0, 0.8333, 0.1308], ["N", 1.0, 0.3333, 0.1308], ["Ga", 0.1667, 0.6667, 0.1746], ["Ga", 0.3333, 1.0, 0.1746], ["Ga", 0.1667, 0.1667, 0.1746], ["Ga", 0.3333, 0.5, 0.1746], ["Ga", 0.5, 0.8333, 0.1746], ["Ga", 0.5, 0.3333, 0.1746], ["Ga", 0.6667, 0.6667, 0.1746], ["Ga", 0.8333, 1.0, 0.1746], ["Ga", 0.6667, 0.1667, 0.1746], ["Ga", 0.8333, 0.5, 0.1746], ["Ga", 0.0, 0.8333, 0.1746], ["Ga", 1.0, 0.3333, 0.1746], ["N", 0.0, 0.5, 0.189], ["N", 0.1667, 0.8333, 0.189], ["N", 0.0, 0.0, 0.189], ["N", 0.1667, 0.3333, 0.189], ["N", 0.3333, 0.6667, 0.189], ["N", 0.3333, 0.1667, 0.189], ["N", 0.5, 0.5, 0.189], ["N", 0.6667, 0.8333, 0.189], ["N", 0.5, 0.0, 0.189], ["N", 0.6667, 0.3333, 0.189], ["N", 0.8333, 0.6667, 0.189], ["N", 0.8333, 0.1667, 0.189], ["Ga", 0.0, 0.5, 0.2328], ["Ga", 0.1667, 0.8333, 0.2328], ["Ga", 0.0, 0.0, 0.2328], ["Ga", 0.1667, 0.3333, 0.2328], ["Ga", 0.3333, 0.6667, 0.2328], ["Ga", 0.3333, 0.1667, 0.2328], ["Ga", 0.5, 0.5, 0.2328], ["Ga", 0.6667, 0.8333, 0.2328], ["Ga", 0.5, 0.0, 0.2328], ["Ga", 0.6667, 0.3333, 0.2328], ["Ga", 0.8333, 0.6667, 0.2328], ["Ga", 0.8333, 0.1667, 0.2328], ["N", 0.1667, 0.6667, 0.2472], ["N", 0.3333, 1.0, 0.2472], ["N", 0.1667, 0.1667, 0.2472], ["N", 0.3333, 0.5, 0.2472], ["N", 0.5, 0.8333, 0.2472], ["N", 0.5, 0.3333, 0.2472], ["N", 0.6667, 0.6667, 0.2472], ["N", 0.8333, 1.0, 0.2472], ["N", 0.6667, 0.1667, 0.2472], ["N", 0.8333, 0.5, 0.2472], ["N", 0.0, 0.8333, 0.2472], ["N", 1.0, 0.3333, 0.2472], ["H", 0.3333, 1.0, 0.27], ["H", 0.1667, 0.1667, 0.27], ["H", 0.3333, 0.5, 0.27], ["H", 0.5, 0.8333, 0.27], ["H", 0.6667, 0.6667, 0.27], ["H", 0.6667, 0.1667, 0.27], ["H", 0.8333, 0.5, 0.27], ["H", 0.0, 0.8333, 0.27], ["H", 1.0, 0.3333, 0.27], ["O", 0.3025, 0.659, 0.6722], ["Be", 0.2259, 0.7572, 0.8446], ["Be", 0.9664, 0.1153, 0.9305], ["Be", 0.0733, 0.9082, 0.6884], ["O", 0.4159, 0.2833, 0.8605], ["O", 0.4629, 0.7995, 0.8387], ["O", 0.8359, 0.7736, 0.9144], ["O", 0.289, 0.3107, 0.808], ["Be", 0.0014, 0.445, 0.7942], ["Be", 0.2108, 0.5115, 0.6859], ["O", 0.4676, 0.6187, 0.7162], ["O", 0.2303, 0.683, 0.8742], ["O", 0.0015, 0.9701, 0.7607], ["O", 0.9805, 0.7824, 0.7139], ["Zr", 0.5591, 0.2777, 0.8887], ["Be", 0.2994, 0.0061, 0.6891], ["O", 0.2088, 0.8918, 0.8497], ["O", 0.5492, 0.4789, 0.7768], ["O", 0.9655, 0.4521, 0.9615], ["Zr", 0.903, 0.8499, 0.8075], ["O", 0.4568, 0.7177, 0.7859], ["O", 0.3409, 0.076, 0.8039], ["Zr", 0.8405, 0.0157, 0.74], ["O", 0.7318, 0.821, 0.7752], ["Zr", 0.2101, 0.1328, 0.7757], ["O", 0.0979, 0.2297, 0.9108], ["Be", 0.0642, 0.3518, 0.8436], ["O", 0.4868, 0.5412, 0.8607], ["O", 0.185, 0.4067, 0.9607], ["Be", 0.1092, 0.6015, 0.8972], ["O", 0.6605, 0.3291, 0.7575], ["O", 0.8325, 0.006, 0.9108], ["Be", 0.8299, 0.5024, 0.678], ["O", 0.0877, 0.3889, 0.8099], ["Be", 0.1615, 0.5777, 0.7431], ["O", 0.6901, 0.0523, 0.8753], ["Be", 0.3657, 0.0213, 0.9562], ["O", 0.5041, 0.8358, 0.9139], ["O", 0.4344, 0.3001, 0.917], ["O", 0.7331, 0.2528, 0.9127], ["O", 0.8546, 0.1509, 0.9551], ["Zr", 0.7397, 0.6695, 0.8739], ["O", 0.797, 0.6238, 0.7536], ["O", 0.3834, 0.1658, 0.9633], ["Zr", 0.4618, 0.8278, 0.6966], ["O", 0.5436, 0.0016, 0.6695], ["Be", 0.0715, 0.8987, 0.7386], ["Be", 0.3485, 0.5073, 0.9495], ["O", 0.3631, 0.9415, 0.711], ["O", 0.8247, 0.1564, 0.6683], ["O", 0.4451, 0.4453, 0.9626], ["Be", 0.5767, 0.4169, 0.6853], ["O", 0.1397, 0.4667, 0.719], ["O", 0.7857, 0.9359, 0.8317], ["O", 0.7097, 0.6021, 0.8259], ["O", 0.5062, 0.0119, 0.9577], ["Be", 0.2625, 0.1814, 0.7], ["Zr", 0.6768, 0.0464, 0.9255], ["Be", 0.1453, 0.3093, 0.7285], ["O", 0.2738, 0.3196, 0.7099], ["O", 0.713, 0.4884, 0.8951], ["O", 0.66, 0.952, 0.7156], ["O", 0.5821, 0.7748, 0.6668], ["Be", 0.5134, 0.7739, 0.9442], ["Be", 0.5283, 0.3579, 0.7505], ["O", 0.8523, 0.3941, 0.8069], ["Zr", 0.3033, 0.3471, 0.892], ["Be", 0.7147, 0.2808, 0.8242], ["Be", 0.1063, 0.7167, 0.7846], ["Be", 0.8091, 0.8816, 0.933], ["Be", 0.8584, 0.7701, 0.6883], ["O", 0.1286, 0.3761, 0.6678], ["O", 0.4868, 0.9488, 0.77], ["O", 0.394, 0.6625, 0.9622], ["Be", 0.4186, 0.454, 0.7062], ["O", 0.3697, 0.5308, 0.9128], ["O", 0.6956, 0.2661, 0.8582], ["O", 0.834, 0.643, 0.668], ["O", 0.5985, 0.3237, 0.8128], ["O", 0.3981, 0.2054, 0.7556], ["Be", 0.2963, 0.9732, 0.8794], ["O", 0.1798, 0.8884, 0.6688], ["O", 0.06, 0.5603, 0.7688], ["O", 0.1642, 0.8515, 0.759], ["O", 0.3502, 0.1631, 0.6743], ["O", 0.6716, 0.3744, 0.6696], ["O", 0.5471, 0.433, 0.7196], ["Be", 0.075, 0.8723, 0.8683], ["Be", 0.6867, 0.0887, 0.69], ["Be", 0.2725, 0.8547, 0.737], ["O", 0.4554, 0.0597, 0.8788], ["O", 0.9531, 0.9234, 0.6722], ["O", 0.9641, 0.7069, 0.8], ["Be", 0.4094, 0.791, 0.7641], ["O", 0.3006, 0.7258, 0.7392], ["O", 0.6559, 0.7904, 0.8769], ["Be", 0.4773, 0.3267, 0.9512], ["O", 0.192, 0.3932, 0.8641], ["Zr", 0.4374, 0.6937, 0.8794], ["O", 0.2097, 0.8883, 0.9594], ["O", 0.9428, 0.2853, 0.8661], ["Be", 0.0739, 0.4262, 0.9444], ["O", 0.9734, 0.9753, 0.9536], ["O", 0.8939, 0.6566, 0.9606], ["O", 0.9294, 0.8084, 0.8554], ["O", 0.6559, 0.3799, 0.9586], ["O", 0.1608, 0.9451, 0.8976], ["O", 0.6157, 0.096, 0.8189], ["O", 0.1742, 0.0297, 0.7138], ["Zr", 0.4829, 0.4211, 0.8245], ["Zr", 0.6399, 0.924, 0.8017], ["Be", 0.747, 0.9491, 0.8675], ["O", 0.726, 0.734, 0.7083], ["Be", 0.5874, 0.0853, 0.8558], ["O", 0.2248, 0.7237, 0.8109], ["Be", 0.0613, 0.3335, 0.8909], ["O", 0.7819, 0.077, 0.7743], ["O", 0.9492, 0.4739, 0.6655], ["O", 0.0664, 0.4567, 0.9109], ["Be", 0.7935, 0.2284, 0.8767], ["Zr", 0.8358, 0.4768, 0.9325], ["O", 0.0977, 0.01, 0.8149], ["O", 0.7409, 0.2199, 0.7132], ["Zr", 0.5155, 0.1374, 0.7812], ["O", 0.159, 0.2803, 0.763], ["Be", 0.5866, 0.6659, 0.6875], ["Be", 0.7386, 0.3426, 0.7279], ["Zr", 0.623, 0.6466, 0.7472], ["Be", 0.8904, 0.6325, 0.727], ["Zr", 0.9392, 0.3269, 0.6946], ["Be", 0.3646, 0.7244, 0.8121], ["O", 0.0087, 0.6531, 0.9093], ["O", 0.5096, 0.5022, 0.6715], ["O", 0.8543, 0.4862, 0.7146], ["O", 0.9847, 0.1908, 0.7203], ["Be", 0.2197, 0.9866, 0.8232], ["Zr", 0.7698, 0.5118, 0.7915], ["Be", 0.1815, 0.3459, 0.794], ["Zr", 0.029, 0.8252, 0.9327], ["O", 0.6714, 0.8482, 0.9554]]}, "definitions": "The barrier for holes is the channel's valence edge less the insulator's, and that for electrons is the insulator's conduction edge less the channel's. By our own rule, the glass's valence edge passes over one filled level for every 20 anions, which in oxides usually puts it 0.2 to 0.7 eV under the highest, and with nitrogen can put it further. Its conduction edge passes over up to as many empty levels that are spread over fewer than ten atoms.", "run_times": ["r²SCAN and HSE06 on the channel's crystal (4 atoms): 11 s on 16 vCPUs (Intel Xeon).", "melt, quench and vibrations of the glass with PET-MAD, 6 runs (124 atoms): 2,640 to 2,899 s each on 4 vCPUs (AMD EPYC).", "r²SCAN relaxation of the glass in the DFT code, 6 runs (124 atoms): 126 to 358 s each on 16 vCPUs (AMD EPYC, Intel Xeon).", "levels of the glass in the DFT code, once with HSE06 and twice with dielectric-dependent PBE0, 6 runs (124 atoms): 159 to 272 s each on 16 vCPUs (AMD EPYC, Intel Xeon).", "melt and quench of the insulator on the channel with PET-MAD, 10 runs (308 atoms): 1,597 to 2,443 s each on 16 vCPUs (AMD EPYC).", "r²SCAN relaxation of the stack in the DFT code, 10 runs (398 atoms): 273 to 1,484 s each on 16 vCPUs (AMD EPYC, Intel Xeon)."]}